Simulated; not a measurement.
{"step": "CH2CHCHCH* → CH2CHCCH* + H*", "face": "Rh(100)", "about": "Part of a network of reactions for the thermal atomic layer deposition of Rh on itself. The slab was cut from the crystal at rev-vdW-DF2's lattice (a = 3.811 Å), and is 7.6 Å thick, with its lowest 60% of atoms held. In rev-vdW-DF2 its surface energy is 14% above that of the lowest face that was tried, (111). In rev-vdW-DF2's tests of this slab with Cl, CO and an adatom, a finer k-mesh than the energies' moved an energy of adsorption by up to 0.01 eV (0.6%), a wider cell (where the site was the same) by 0.007 eV (0.4%), and more held layers by 0.02 eV (1.1%), where the percentages are of those energies' mean size.", "method": "Plane-wave PAW DFT in our DFT code. rev-vdW-DF2 made the structures and vibrations, from starts that learned potentials proposed, and r²SCAN+rVV10, optB88-vdW and RPBE are single points on those structures. optB88-vdW is close kin to rev-vdW-DF2, so their agreement shows little, and RPBE has no dispersion, so it binds large fragments too weakly. A star marks what is adsorbed. Each fragment is alone in its cell on a clean face, where a film that grows is crowded and rough. Energies are electronic, with no zero-point energy unless they say so. The slab is Rh80, with its lowest 48 atoms held, in a cell of 1.16 nm² by 22.5 Å, with a dipole correction. Its k-mesh is 2×2 shifted for structures and 3×3 for energies, which are extrapolated from a Gaussian smearing of 0.2 eV. Each energy had a search for lower electronic states. rev-vdW-DF2's also tested for a magnet, and the other methods have spin only where it found one. Wavenumbers are with the slab held still, so by the reduced mass the stretch of a bond to one of its atoms is too low, by up to about half where that atom is much the lighter. Reactants and products are each at their lowest found, and apart, from runs that aren't among those timed here. Atoms count as bonded within 1.22 times the sum of their covalent radii plus 0.1 Å, and hollows of different stacking aren't told apart.", "search": "The learned potential PET-MAD began 18 scans and 40 guesses with the bonds half made, and refined the lowest, which it also tried at 24 other places. Another learned potential climbed from 32 copies of the lowest tops. DFT tried 1 of the lowest paths, and a lower one may exist. Moves between sites and conformers are taken to be faster than the step. One calculator jumped between all these structures, which is the likely cause of any warning on its trajectory's energy.", "known_errors": ["Against 15 barriers of small molecules on Ru, Rh, Ir and NiAl, derived from measurements (three are those of functionals that match molecular beams, one of them RPBE), the mean absolute error was 0.41 eV (46% of the mean size) in rev-vdW-DF2, 0.50 (55%) in r²SCAN+rVV10, 0.35 (39%) in optB88-vdW and 0.16 (18%) in RPBE. On average rev-vdW-DF2 put the 7 from the gas 0.56 eV (77%) too low, the 5 splittings on the surface 0.29 eV (31%) too low and the 3 recombinations 0.28 eV (22%) too high. In rev-vdW-DF2, 29 differences between them of over 0.2 eV (0.87 on average) were 58% off, and 86% had the right sign. So rev-vdW-DF2 missed our pass mark (0.2 eV and 25%, with differences under 50% off and 85% right in sign). RPBE met it. Trends between faces are barely tested. No measured case had a halogen, a precursor or a large ligand, or was on Mo or a silicide.", "A random 162 steps were searched again on PET-MAD alone, about three times as hard and from another seed. In rev-vdW-DF2 its top was over 0.1 eV lower (about 14% of a typical barrier) in 24, and that much higher in 11. Only 10 of the lower ones were converged saddles that lead to the products, and those were at most 0.5 eV lower.", "As a test of the program alone, VASP made r²SCAN+rVV10 single points on the same structures for 1099 steps of smaller fragments without spin. Its barriers differed from our DFT code's by a mean 0.004 eV (0.6% of their mean size), and by at most 0.03."], "outcome": "The top is a saddle that was converged on DFT's forces, with a negative curvature along its mode. DFT relaxations from its two sides gave the structures before and after it. Those could stop at 0.05 eV/Å, so either may be a shelf and no true minimum.", "top_above_the_reactants_eV": {"rev-vdW-DF2": 0.28, "r²SCAN+rVV10": 0.25, "optB88-vdW": 0.38, "RPBE": 0.38, "range": "0.13 eV, 40% of their mean size (0.13 eV without RPBE)"}, "reaction_energy_eV": {"rev-vdW-DF2": -0.34, "r²SCAN+rVV10": -0.44, "optB88-vdW": -0.25, "RPBE": -0.21, "range": "0.23 eV, 74% of their mean size (0.19 eV without RPBE)", "signs": "agree"}, "rates": {"about": "By transition-state theory, at kT/h over the highest in free energy of the top and the two sides, with no tunnelling, diffusion or count of equivalent paths. Where two fragments meet, a constant is per site, and is to be multiplied by both coverages. The adsorbate's atoms vibrate harmonically on a rigid slab, with imaginary modes and those under 50 cm⁻¹ raised to that, which understates the entropy of what is loosely bound.", "°C": [200, 300, 400], "forward": {"rev-vdW-DF2_zero_point_change_to_the_top_eV": -0.16, "rev-vdW-DF2_prefactor_over_the_top_at_300_°C_per_s": "5.7e+12", "log10_rate_constant_per_s": {"rev-vdW-DF2": [11.5, 11.7, 12.0], "r²SCAN+rVV10": [11.8, 12.0, 12.2], "optB88-vdW": [10.4, 10.9, 11.2], "RPBE": [10.4, 10.8, 11.2], "range": [1.4, 1.2, 1.0], "range_without_RPBE": [1.4, 1.1, 1.0]}}, "backward": {"rev-vdW-DF2_zero_point_change_to_the_top_eV": 0.01, "rev-vdW-DF2_prefactor_over_the_top_at_300_°C_per_s": "4.9e+12", "log10_rate_constant_per_s": {"rev-vdW-DF2": [5.9, 7.1, 7.9], "r²SCAN+rVV10": [5.1, 6.5, 7.4], "optB88-vdW": [5.9, 7.1, 7.9], "RPBE": [6.2, 7.4, 8.2], "range": [1.1, 0.9, 0.8], "range_without_RPBE": [0.8, 0.6, 0.5]}}}, "in_rev-vdW-DF2": {"apart": {"CH2CHCHCH*": "C to 2 Rh; C to 1 Rh (×3)", "CH2CHCCH*": "C to 2 Rh (×2); C to 1 Rh (×2)", "H*": "H to 2 Rh"}, "along_the_path": {"before": {"eV_against_the_top_on_the_structures_mesh": -0.14, "parting_C3–H4_Å": 1.18, "bonded": "C to 2 Rh (×2); H to 1 Rh; C to 1 Rh (×2)"}, "top": {"eV_against_the_top_on_the_structures_mesh": 0.0, "parting_C3–H4_Å": 1.54, "bonded": "C to 2 Rh (×2); H to 1 Rh; C to 1 Rh (×2)"}, "after": {"eV_against_the_top_on_the_structures_mesh": -0.56, "parting_C3–H4_Å": 3.23, "bonded": "C to 2 Rh (×2); H to 2 Rh; C to 1 Rh (×2)"}}, "at_the_top": {"bonds_to_the_slab_Å": {"C1–Rh(s)": [2.06, 2.07], "C3–Rh(s)": [2.08, 2.12], "H4–Rh(s)": [1.62], "C5–Rh(s)": [2.15], "C7–Rh(s)": [2.17]}, "own_bonds_Å": {"C1–H2": 1.1, "C1–C3": 1.45, "C3–C5": 1.44, "C5–H6": 1.1, "C5–C7": 1.46, "C7–H8": 1.11, "C7–H9": 1.1}, "bader_charge_e": -0.39, "bader_charges_e": {"C1": -0.21, "H2": 0.06, "C3": -0.2, "H4": 0.01, "C5": -0.06, "H6": 0.06, "C7": -0.12, "H8": 0.03, "H9": 0.04}, "work_function_eV": {"clean": 5.37, "with_it": 4.84}, "d_band_centre_of_the_bonded_atoms_when_clean_eV": -1.69, "largest_move_of_a_slab_atom_Å": 0.14, "wavenumbers_cm-1": "744i 123 183 325 359 382 429 458 524 564 577 634 660 814 902 936 1029 1076 1100 1203 1346 1372 1844 2858 2938 3013 3027", "structure_Å": "C1 0.00 0.00 1.51; H2 0.03 -0.56 2.46; C3 0.00 1.45 1.50; H4 -1.37 2.10 1.72; C5 0.96 2.37 2.08; H6 1.76 1.94 2.70; C7 0.80 3.82 2.05; H8 -0.24 4.17 2.17; H9 1.50 4.36 2.71; Rh(s) 1.33 -0.73 0.09; Rh(s) -1.32 -0.73 0.11; Rh(s) 1.44 1.96 0.03; Rh(s) -1.44 1.97 0.10; Rh(s) 1.32 4.60 0.10"}}, "run_times": ["a search for a fragment's poses with the learned potential PET-MAD (89 atoms): 625 s on 16 vCPUs (AMD EPYC).", "a search for a step's saddles with the learned potential PET-MAD (89 atoms): 1,202 s on 16 vCPUs (AMD EPYC).", "rev-vdW-DF2 search for a saddle and its ends in our DFT code, with the learned potential PET-MAD choosing the steps (89 atoms): 563 s on 16 vCPUs (Intel Xeon).", "rev-vdW-DF2 relaxation of a slab in our DFT code (80 atoms): 67 s on 16 vCPUs (Intel Xeon).", "rev-vdW-DF2 single point on a slab in our DFT code, with a search for lower electronic states, 3 runs (80 to 89 atoms): 26 to 1,167 s each on 16 vCPUs (AMD EPYC, Intel Xeon).", "r²SCAN+rVV10 single point on a slab in our DFT code, with a search for lower electronic states, 2 runs (80 to 89 atoms): 192 to 309 s each on 16 vCPUs (AMD EPYC, Intel Xeon).", "optB88-vdW single point on a slab in our DFT code, with a search for lower electronic states, 2 runs (80 to 89 atoms): 58 to 98 s each on 16 vCPUs (AMD EPYC, Intel Xeon).", "RPBE single point on a slab in our DFT code, with a search for lower electronic states, 2 runs (80 to 89 atoms): 41 to 127 s each on 16 vCPUs (Intel Xeon).", "searches for saddles and their ends with a learned potential, and not DFT (89 atoms): 23 s on one shared H100.", "rev-vdW-DF2 force constants of an adsorbate by finite differences in our DFT code, 2 runs (89 atoms): 406 to 664 s each on 16 vCPUs (AMD EPYC, Intel Xeon)."]}